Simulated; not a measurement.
{"formula": "Mo2C", "space_group": "Pnnm", "property": "surface energy and work function", "of": {"face": "(1 0 0)", "termination": "half a plane of C, with 2 Mo at 1.17 Å beneath it as cut"}, "method": {"name": "r²SCAN on a slab", "program": "dft", "known_error": "In our r²SCAN tests, work functions were 0.2 eV too low on average and up to 0.7 (37 faces of 16 crystals), and five elements' mean surface energies within 21% of measurement; compounds' are untested."}, "notes": ["The surface stress is rough: in our test on one face of a metal, it went from 0.8 to 1.9 N/m with the mesh and the thickness.", "The cut leaves half of one plane on each side, and a face that ends in a whole plane can have very different values.", "The cut breaks 37.9 Mo–Mo (2.79 to 2.96 Å) and 18.9 Mo–C (2.10 to 2.14 Å) bonds per nm², for the two new faces together.", "The slab is bare and stoichiometric. A learned potential (PET-OMat) chose its cut and starting positions, from which r²SCAN relaxed it. A reconstruction may have been missed, and no other thickness was tried."], "structure": {"cell": {"a": 4.694, "b": 5.247, "c": 3.019}, "sites": [["Mo", "4g", 0.2415, 0.345, 0], ["C", "2a", 0, 0, 0]], "relaxed_in": "r²SCAN", "starting_structure": "a calculated one from the Alexandria database", "slab": {"atoms": 36, "thickness_A": 14.1, "surface_cell": {"a": 6.04, "b": 6.05, "gamma": 60.1}}}, "values": {"surface_energy_J_per_m2": 3.04, "work_function_eV": 5.08, "tensile_surface_stress_averaged_over_directions_N_per_m": 1.4, "outer_atoms_move_out_from_slab_middle_A": {"C": -0.3}}, "measured": ["Measured on Mo2C (phase not stated): work function 4.74 eV."], "ground_state": {"method": "r²SCAN", "program": "dft", "energy_above_hull_meV_per_atom": 0, "magnetic_order": "none"}, "notes_on_the_results": {"notes": ["Another cut of this face gives 3.32 J/m², as the mean of its two sides."]}, "run_times": {"this_property": ["The learned potential PET-OMat, first guess at the structure, which DFT may not use (6 atoms): 9 s on 4 vCPUs (Intel Xeon).", "The learned potential PET-OMat, screening and relaxations of candidate slabs, 3 runs (at most 112 atoms): from 43 s (1 face) to 3.3 min (14 faces) on 16 vCPUs, summing to 4.8 min.", "r²SCAN relaxation in a fixed cell, 4 runs (cell with vacuum): from 23 s (18 atoms, 96 k-points, 5 steps) to 38 s (30 atoms, 49 k-points, 6 steps) on 16 vCPUs (AMD EPYC), summing to 2.0 min.", "r²SCAN single point, 8 runs: from 6 s (6 atoms, 2,772 k-points) to 35 s (30 atoms, 110 k-points, cell with vacuum) on 16 vCPUs (AMD EPYC), summing to 2.6 min.", "Together these used 2.5 vCPU-hours.", "These runs were for 4 cuts of its faces together."]}}